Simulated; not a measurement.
{"formula": "BaTiO3", "space_group": "Amm2", "property": "point defect", "of": {"defect": "O vacancy", "site": ["O", "4e", 0.5, 0.243, 0.2713]}, "method": {"name": "DD-RSH-CAM supercell at one k-point, with the atoms relaxed from where r²SCAN left them after a search in PBEsol, and corrected for its size, with r²SCAN's changes of energy in a larger supercell of 130 atoms", "program": "Our DFT code for the hybrid's energies, with VASP 6.6.1 for the search and the defect's orbitals, our DFT code for the band gap and the permittivities, and pydefect 0.10.1 for the correction", "known_error": "Seven anion vacancies' levels were 0.2 eV from measured ones on average; those tests had no larger supercell and no relaxation in the hybrid. Those checks against measurement, and any on this hybrid's levels in the notes, took its energies from VASP, and weren't repeated with our DFT code's, which are used here."}, "notes": ["An element's sites are numbered in the order in which the structure lists them.", "The remaining notes are on the crystal's structure and ground state.", "The gap in r²SCAN is typically 20 to 30% too narrow, by our tests."], "caution": "Some of these results are doubtful; see the notes after them.", "structure": {"cell": {"a": 3.963, "b": 5.716, "c": 5.749}, "sites": [["Ba", "2a", 0, 0, 0], ["Ti", "2b", 0.5, 0, 0.4844], ["O", "2a", 0, 0, 0.5181], ["O", "4e", 0.5, 0.243, 0.2713]], "relaxed_in": "r²SCAN", "starting_structure": "a measured one from the Crystallography Open Database"}, "values": {"host_band_gap_eV": 5.02, "stable_charges": [2, 1, 0], "further_charges_may_be_stable": true, "transition_levels": [{"charges": "+2/+1", "above_valence_band_eV": 3.93, "below_conduction_band_eV": 1.09}, {"charges": "+1/0", "above_valence_band_eV": null, "below_conduction_band_eV": null}], "capture_of_a_carrier": {"charge_before": 1, "captures": "hole", "zero_phonon_line_eV": 3.93, "relaxation_energy_eV": 1.34, "mean_phonon_energy_meV": 77, "huang_rhys_factor": 17.4, "classical_barrier_to_nonradiative_capture_eV": 1.25, "emission_peak_if_radiative_eV": 2.59, "emission_width_at_300_K_eV": 0.8}}, "ground_state": {"method": "r²SCAN", "program": "our DFT code", "energy_above_hull_meV_per_atom": 0, "magnetic_order": "none"}, "notes_on_the_results": {"notes": ["By its imaginary polar vibration the perfect crystal would distort at 0 K, and these numbers are for the undistorted form.", "Charges from +2 to 0 were calculated, in a supercell of 60 atoms whose images lie 9.8 Å apart. There, at one mean-value k-point, away from Γ, VASP relaxed twelve defect structures with PBEsol, and then, with r²SCAN, the best at each charge that the defect held. A relaxation stops, often at its first step in the second functional, once it is predicted to gain under 4 meV more in the first or 8 meV in the second, and that gain is counted. One that runs out of steps may have up to 50 meV left. The size correction (after Kumagai and Oba) uses a static permittivity taken as 22 to over 200 by axis. In our DFT code's perturbation theory with r²SCAN a polar vibration is imaginary, at 74i cm⁻¹, so the crystal has no static permittivity of its own, and that vibration is taken as real and very soft. Each of two sites of O had its own search through the charges. The numbers here are for the site O2, on which the defect costs least in r²SCAN, to within 0.1 eV, in mid-gap.", "VASP then relaxed the perfect cell and two of the defect's structures in DD-RSH-CAM, on the same lattice. The perfect cell's atoms moved by up to 0.04 Å, which gained 0.29 eV, and the defect's structures were given the same moves beforehand. The valence-band top is the perfect cell's highest level, moved by r²SCAN's step from its k-point to the true top. The gap of 5.02 eV is DD-RSH-CAM's by our DFT code on r²SCAN's structure, plus the 0.28 eV by which relaxing widened it at the cell's k-point. DD-RSH-CAM's share of exact exchange falls from 100% at short range to 19% at long range, which is the inverse of the crystal's electronic permittivity, and is half way between at 0.3 Å. Where a band edge is made of d levels whose shell isn't full, DD-RSH-CAM's gap can be far too wide: by 1 to 3 eV in the monoxides from MnO to NiO (Liu et al., 2020, J. Phys.: Condens. Matter 32, 015502). In our tests it is 0.7 eV too wide in TiO₂, whose shell is empty, and in LiCoO₂, whose cobalt has no moment, it is 6.5 eV where HSE06 gives 4.2. Our DFT code then relaxed each of VASP's DD-RSH-CAM supercells further, with its own PAW files, starting from VASP's spins, and sought no other spin. The hybrid's structures, energies and forces, the potentials for its size corrections and the perfect cell's moves, gain and levels are all our DFT code's. VASP's runs give only the shapes and heights of the defect's orbitals, which decide whether a state counts, and the atoms' shares of the spin.", "With r²SCAN, VASP also relaxed the states that are stable or nearly so in a larger supercell, of 130 atoms whose images lie 12.6 Å apart, and corrected them likewise. That changed their energies by −0.07 eV at +2 and −0.10 eV at +1. DD-RSH-CAM wasn't run in that cell, and its energies at those charges are given the same changes.", "As the Fermi level rises through the gap, the defect's charge goes from +2 to +1, then 0. (+2/+1) lies 3.93 eV above the valence-band top and 1.09 eV below the conduction-band bottom. (+1/0) isn't settled: at a charge of 0, a further electron may well be held like the one before it, but this method can't show by how much. It isn't known whether the defect can turn negative.", "Counting from the valence-band top, the study from r²SCAN's energies, in HSE06's gap of 3.7 eV, has (+2/+1) at 3.54 eV; (+1/0) not settled. That puts (+2/+1) 0.20 eV below HSE06's conduction-band bottom. That study's energy at a charge of +1 isn't plain r²SCAN's, whose self-interaction tends to spread a carrier. The trapped electron's energy is taken from its orbital, as calculated in the same structure without that carrier.", "At a charge of +2, its nearest Ti (at first 1.80 Å away) moves about 0.4 Å outwards. At a charge of +1, with one unpaired electron and 93% of the atoms' spin on one Ti, its nearest Ti (at first 1.80 Å away) moves about 0.3 Å outwards.", "At a charge of +1 the defect can capture a hole from the valence-band top, which frees 3.93 eV. The atoms then move, and give 1.34 eV to phonons, so the emission peaks at 2.59 eV. Of that relaxation, 0.40 eV is the correction for the cell's size, mostly for the ions' polarisation beyond it. The motion and its forces are only those within the cell. By the forces that set off that motion, the phonons' mean energy is 77 meV, and so the Huang–Rhys factor is 17. That makes the band 0.76 eV wide at half its height in the cold, and 0.80 eV at 300 K. The two states' parabolas cross 1.3 eV up, which is the classical barrier to capture without light. Any error in DD-RSH-CAM's gap passes into these energies. Stiff modes rule the phonons' mean energy, so the Huang–Rhys factor is a lower bound. This hybrid's light wasn't checked against measurement.", "The levels on the other site are only for information, and are from r²SCAN's energies in the first supercell, counted from HSE06's valence-band top. On O1 it costs 0.09 eV more in mid-gap, and has (+2/+1) at 3.56 eV; (+1/0) not settled. So a lower state on another site may have been missed."]}, "run_times": {"this_property": ["Our DFT code, r²SCAN DFPT permittivity and Born charges with their ground state (5 atoms, 128 k-points, further k-points of its own for the field's response): 10 s on 4 vCPUs (AMD EPYC).", "Our DFT code, RPA@r²SCAN dielectric matrix at one q-point with its ground state (5 atoms, 8 k-points, 584 empty bands, 150 eV screening cutoff): 4 s on 4 vCPUs (AMD EPYC).", "Our DFT code, DD-RSH-CAM single point (5 atoms, 128 k-points): 12 s on 16 vCPUs (AMD EPYC).", "Our DFT code, DD-RSH-CAM's screened stand-in single point with band energies (5 atoms, 128 k-points, bands at 1 k-point): 16 s on 16 vCPUs (AMD EPYC).", "Our DFT code, r²SCAN single point, 2 runs (5 atoms): 5 s (128 k-points) and 9 s (600 k-points) on 4 vCPUs (AMD EPYC).", "Our DFT code, HSE06 single point with band energies (5 atoms, 128 k-points, bands at 1 k-point): 14 s on 16 vCPUs (AMD EPYC).", "Our DFT code, r²SCAN single point with band energies (5 atoms, 250 k-points, bands at 4 k-points): 5 s on 4 vCPUs (AMD EPYC).", "Our DFT code, r²SCAN DFPT Γ-point phonons, permittivity and Born charges with their ground state (5 atoms, 128 k-points, further k-points of its own for the field's response): 18 s on 4 vCPUs (AMD EPYC).", "pydefect, finite-size charge corrections, 21 runs: 2 to 9 s each on 4 vCPUs, summing to 76 s.", "pydefect, finite-size charge corrections, 3 runs: 3 s each on 16 vCPUs (AMD EPYC), summing to 9 s.", "Our DFT code, DD-RSH-CAM single point of a supercell, 2 runs (1 k-point): 27 s (59 atoms) and 3.9 min (60 atoms) on 16 vCPUs (Intel Xeon).", "Our DFT code, DD-RSH-CAM further relaxation of a supercell's atoms, 3 runs (1 k-point): from 7.5 min (59 atoms, 13 steps) to 26 min (59 atoms, spin-polarised, 12 steps) on 16 vCPUs (Intel Xeon), summing to 42 min.", "Its runs, timed or not, include those on the perfect crystal, and the semilocal search for the defect's structures."]}}